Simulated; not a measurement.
{"formula": "MgAl2TiO6", "space_group": "R3", "property": "Raman spectrum", "method": {"name": "harmonic modes at Γ, from force constants, Born charges and Raman tensors by perturbation theory in r²SCAN, with Placzek's formula for a powder's areas at 532 nm and 300 K, off resonance", "program": "The DFT code, with our own scripts for the modes, their symmetries and their areas", "known_error": "In our tests on 40 insulators, half of 110 measured Raman lines were met within 1.4%, and nine in ten within 7%; the line of largest area was the one that is measured strongest in 8 of 10 crystals (whose spectra we took from memory), and no efficiency was set against a measured one."}, "notes": ["Strongest means of largest area. Widths aren't calculated, and a narrow line may stand taller.", "Only a few kinds of bond are examined in naming a mode's motion, so it may also stretch others.", "Stability away from Γ wasn't calculated.", "The remaining notes are on the crystal's structure and ground state.", "In a wide-gap oxide of Ti, V, Nb, Ta, Mo or W, the gap in r²SCAN is typically 0 to 15% below the measured edge of absorption, by our tests."], "values": {"lines_allowed_by_symmetry": 18, "strongest_line_cm-1": 697, "strongest_line_percent_of_area": 26, "strongest_line_efficiency_1e-9_per_cm_per_sr": 86, "total_efficiency_1e-9_per_cm_per_sr": 330, "lines": [{"frequency_cm-1": 249, "symmetry": "A", "area_percent_of_strongest": 8, "kinetic_energy_and_motion": "Al 37%, Ti 32%, Mg 27%"}, {"frequency_cm-1": 300, "symmetry": "A", "area_percent_of_strongest": 16, "kinetic_energy_and_motion": "Mg 41%, O 35%, Ti 19%"}, {"frequency_cm-1": 306, "symmetry": "E", "area_percent_of_strongest": 51, "kinetic_energy_and_motion": "O 38%, Ti 32%, Al 22%"}, {"frequency_cm-1": 322, "symmetry": "E", "area_percent_of_strongest": 31, "kinetic_energy_and_motion": "O 73%"}, {"frequency_cm-1": 359, "symmetry": "E", "area_percent_of_strongest": 12, "kinetic_energy_and_motion": "O 62%, Mg 21%"}, {"frequency_cm-1": 388, "symmetry": "E", "area_percent_of_strongest": 6, "kinetic_energy_and_motion": "Mg 35%, Al 34%, O 27%"}, {"frequency_cm-1": 389, "symmetry": "A", "area_percent_of_strongest": 4, "kinetic_energy_and_motion": "Al 56%, O 35%; stretches Al–O"}, {"frequency_cm-1": 425, "symmetry": "E", "area_percent_of_strongest": 9, "kinetic_energy_and_motion": "O 61%, Al 38%"}, {"frequency_cm-1": 460, "symmetry": "A", "area_percent_of_strongest": 18, "kinetic_energy_and_motion": "O 61%, Al 30%; stretches Al–O"}, {"frequency_cm-1": 474, "symmetry": "A", "area_percent_of_strongest": 11, "kinetic_energy_and_motion": "O 80%"}, {"frequency_cm-1": 500, "symmetry": "E", "area_percent_of_strongest": 21, "kinetic_energy_and_motion": "O 58%, Al 23%; stretches Al–O"}, {"frequency_cm-1": 528, "symmetry": "E", "area_percent_of_strongest": 20, "kinetic_energy_and_motion": "O 61%, Al 37%; stretches Al–O"}, {"frequency_cm-1": 532, "symmetry": "A", "area_percent_of_strongest": 3, "kinetic_energy_and_motion": "O 86%; stretches Al–O"}, {"frequency_cm-1": 592, "symmetry": "E", "area_percent_of_strongest": 5, "kinetic_energy_and_motion": "O 86%; stretches Ti–O"}, {"frequency_cm-1": 600, "symmetry": "A", "area_percent_of_strongest": 2, "kinetic_energy_and_motion": "O 60%, Al 25%; stretches Ti–O"}, {"frequency_cm-1": 688, "symmetry": "E", "area_percent_of_strongest": 21, "kinetic_energy_and_motion": "O 92%; stretches Al–O"}, {"frequency_cm-1": 697, "symmetry": "A", "area_percent_of_strongest": 100, "kinetic_energy_and_motion": "O 97%; stretches Ti–O and Al–O"}, {"frequency_cm-1": 729, "symmetry": "A", "area_percent_of_strongest": 51, "kinetic_energy_and_motion": "O 98%; stretches Al–O"}], "optical_modes_by_where_symmetry_allows_them": {"Raman and infrared": "9A + 9E"}, "mean_electronic_permittivity": 3.88}, "structure": {"cell": {"a": 4.918, "c": 13.263}, "sites": [["Mg", "3a", 0, 0, 0], ["Al", "3a", 0, 0, 0.2132], ["Al", "3a", 0, 0, 0.7088], ["Ti", "3a", 0, 0, 0.5036], ["O", "9b", 0.03, 0.3474, 0.7814], ["O", "9b", 0.0552, 0.7004, 0.2782]], "relaxed_in": "r²SCAN", "starting_structure": "a calculated one from the Alexandria database"}, "ground_state": {"method": "r²SCAN", "program": "dft", "energy_above_hull_meV_per_atom": 46, "magnetic_order": "none"}, "notes_on_the_results": {"notes": ["In the vibration at 697 cm⁻¹, with the largest move of an atom taken as 0.1 Å, the first-order changes of length include −0.06 to +0.07 Å for Al–O (1.84 to 2.01 Å long, and changing most at 1.84), −0.08 Å for Ti–O (1.90 to 2.04 Å long) and +0.04 Å for Mg–O (2.00 to 2.16 Å long).", "For the three strongest lines, the sites with at least 15% of the kinetic energy are: O2 (63%) and O1 (35%) in the A line at 697 cm⁻¹; O2 (59%) and O1 (40%) in the A line at 729 cm⁻¹; Ti (32%), O1 (26%) and Al2 (15%) in the E line at 306 cm⁻¹. An element's sites are numbered in the structure's order.", "Polar modes are given at their transverse frequencies, with only the Raman area that is scattered within about 15 cm⁻¹ of those. Their longitudinal and oblique waves scatter at other frequencies, up to 839 cm⁻¹, and are left out of the lines, the total and the shares."]}, "run_times": {"this_property": ["r²SCAN DFPT Γ-point phonons, permittivity and Born charges with their ground state (10 atoms, 100 k-points, further k-points of its own for the field's response): 15 s on 16 vCPUs (Intel Xeon).", "r²SCAN DFPT Raman tensors and χ⁽²⁾ with their ground state (10 atoms, 4×4×4 k-mesh, further k-points of its own for the field's response): 37 s on 16 vCPUs (Intel Xeon).", "Together these used 14 vCPU-minutes."]}}